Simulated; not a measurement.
{"formula": "K2TlLaO4", "space_group": "P2/m", "property": "band gap", "method": {"name": "HSE06, without phonons or spin–orbit coupling, but for the values that name the coupling", "program": "dft", "known_error": "In our tests on 150 semiconductors to which it gave 1 to 4 eV, HSE06 missed the measured gap by 0.3 eV on average, and was up to about 1 eV too narrow in ionic ones."}, "notes": ["The change that spin–orbit coupling makes to the gap is from HSE06 made self-consistent with it.", "Coordinates of k are in the reciprocal axes of the conventional cell."], "values": {"band_gap_eV": 2.33, "gap_type": "indirect", "valence_top_at": "zone-boundary point k = (0.5, 0, 0)", "conduction_bottom_at": "Γ", "least_direct_gap_eV": 2.57, "least_direct_gap_at": "Γ", "band_gap_with_spin_orbit_eV": 2.32, "least_direct_gap_with_spin_orbit_eV": 2.57}, "structure": {"cell": {"a": 6.095, "b": 3.605, "c": 6.597, "beta": 108.87}, "sites": [["K", "1a", 0, 0, 0], ["K", "1e", 0.5, 0.5, 0], ["Tl", "1f", 0, 0.5, 0.5], ["La", "1g", 0.5, 0, 0.5], ["O", "2m", 0.2206, 0, 0.6989], ["O", "2n", 0.2634, 0.5, 0.2999]], "relaxed_in": "r²SCAN", "starting_structure": "a calculated one from the Alexandria database"}, "ground_state": {"method": "r²SCAN", "program": "dft", "energy_above_hull_meV_per_atom": 45, "band_gap_eV": 1.46, "band_gap_with_spin_orbit_eV": 1.42, "magnetic_order": "none"}, "run_times": {"this_property": ["HSE06 single point with band energies, 2 runs (8 atoms): 5 s (45 k-points, bands at 2 k-points) and 18 s (120 k-points, bands at 5 k-points) on 16 vCPUs.", "HSE06+SOC single point with band energies (8 atoms, 45 k-points, bands at 2 k-points): 54 s on 16 vCPUs (Intel Xeon).", "Together these used 21 vCPU-minutes."]}}